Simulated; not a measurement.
{"formula": "Ti3In", "space_group": "Pm-3n", "property": "magnetic ground state among collinear orders", "method": {"name": "r²SCAN", "program": "dft", "known_error": "On metals with no moment on V to Ni or in an f shell in our tests, it told rightly whether a magnet has a net moment or is an antiferromagnet in 4 of 7, gave moments to 7 of 18 that have no magnetic order, and made weak magnets' moments several times too large. Its competing phases and elements may have used any of our builds. Put on one zero, their energies agreed within 0.13 meV per atom in nine of ten, but about one magnetic run in fifty ended in another state."}, "notes": ["The moments are spins alone, and a site's is that within a sphere whose radius is about 0.4 of its atom's shortest bond.", "r²SCAN can give a metal moments that are too large, or that the real one lacks, and can choose the wrong order."], "caution": "Some of these results are doubtful; see the notes after them.", "values": {"magnetic_order": "antiferromagnetic", "kind_of_order_is_decided_in_this_method": false, "net_moment_μB_per_formula_unit": 0.0, "site_moments_μB": {"Ti": [0.63, -0.63, 0.0]}, "list_of_orders": [{"order": "the ground state's order (spins opposed in half of the Ti–Ti pairs at 2.64 Å and all at 3.23 Å)", "energy_meV_per_magnetic_atom": -0.4}, {"order": "parallel spins (0.8 μB on Ti)", "energy_meV_per_magnetic_atom": 0}, {"order": "spins opposed in all of the Ti–Ti pairs at 2.64 Å and half at 3.23 Å (0.3 μB on only 2/3 of the Ti)", "energy_meV_per_magnetic_atom": 15.3}, {"order": "spins opposed in all of the Ti–Ti pairs at 2.64 Å and half at 3.23 Å (0.3 μB on Ti)", "energy_meV_per_magnetic_atom": 15.4}]}, "structure": {"cell": {"a": 5.248}, "sites": [["Ti", "6c", 0.25, 0, 0.5], ["In", "2a", 0, 0, 0]], "relaxed_in": "r²SCAN", "starting_structure": "a calculated one from the Alexandria database"}, "ground_state": {"method": "r²SCAN", "program": "dft", "energy_above_hull_meV_per_atom": 18}, "notes_on_the_results": {"notes": ["By their coarse meshes of k-points, the list's energies can be several meV off.", "The crystal lies 18 meV per atom above another structure of this formula, one from the Materials Project in space group I4/mmm.", "The magnetic order is undecided, since the lowest states are too close to rank with confidence. One of them has a net moment of 3.4 μB per formula unit, and the values are for another. Spins are opposed in half of the Ti–Ti pairs at 2.62 Å and in all at 3.21 Å.", "This is the lowest state found from 12 collinear starts. The list's distances and energies, per magnetic atom, are from rougher runs with fewer k-points, on the structure relaxed from parallel spins. With the two compared states relaxed and with the full k-points, this state lies 4.0 meV per magnetic atom below parallel spins. The list leaves out further states, from +15.6 up. The atoms that count as magnetic here are 2/3 of the Ti.", "In its magnetic order, a distortion shifts atoms by up to 0.01 Å, which is averaged out in the structure that is given."]}}